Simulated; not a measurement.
{"fragment": "Cp", "formula": "C5H5", "abbreviations": {"Cp": "cyclopentadienyl, C5H5"}, "face": "Ir(111)", "about": "Part of a network of reactions for the thermal atomic layer deposition of Ir on itself. The slab was cut from the crystal at rev-vdW-DF2's lattice (a = 3.859 Å), and is 11.1 Å thick, with its lowest 67% of atoms held. In rev-vdW-DF2's tests of this slab with Cl, CO and an adatom, a finer k-mesh than the energies' moved an energy of adsorption by up to 0.02 eV (1.0%), a wider cell (where the site was the same) by 0.05 eV (2.3%), and more held layers by 0.06 eV (2.9%), where the percentages are of those energies' mean size.", "method": "Plane-wave PAW DFT. rev-vdW-DF2 made the structures and vibrations, from starts that learned potentials proposed, and r²SCAN+rVV10, optB88-vdW and RPBE are single points on those structures. optB88-vdW is close kin to rev-vdW-DF2, so their agreement shows little, and RPBE has no dispersion, so it binds large fragments too weakly. A star marks what is adsorbed. Each fragment is alone in its cell on a clean face, where a film that grows is crowded and rough. Energies are electronic, with no zero-point energy unless they say so. The slab is Ir96, with its lowest 64 atoms held, in a cell of 1.03 nm² by 27.5 Å, with a dipole correction. Its k-mesh is 2×2 shifted for structures and 3×3 shifted for energies, which are extrapolated from a Gaussian smearing of 0.2 eV. Each energy had a search for lower electronic states. rev-vdW-DF2's also tested for a magnet, and the other methods have spin only where it found one. Free molecules and solids were relaxed in rev-vdW-DF2 too, in cells and meshes of their own, and each method has one cutoff for them and the slab. Atoms count as bonded within 1.22 times the sum of their covalent radii plus 0.1 Å, and hollows of different stacking aren't told apart. Wavenumbers are with the slab held still, so by the reduced mass the stretch of a bond to one of its atoms is too low, by up to about half where that atom is much the lighter.", "search": "The learned potential PET-MAD relaxed 112 starts, which were made by docking it at random sites. It then tried 96 changes to the lowest. Another learned potential relaxed 144 more starts. DFT relaxed 2 of the proposed structures.", "known_errors": ["Against 9 binding energies of H, O and small molecules on Ru, Rh and Ir, derived from measurements, the mean absolute error was 0.33 eV (29% of the mean size) in rev-vdW-DF2, 0.49 (43%) in r²SCAN+rVV10, 0.33 (29%) in optB88-vdW and 0.29 (25%) in RPBE. In rev-vdW-DF2, all of them were too strong. RPBE's error is mostly that of NH₃ and two alkanes, which it binds too weakly or not at all. In rev-vdW-DF2, 7 differences between them of over 0.2 eV (0.61 on average) were 25% off, and 100% had the right sign. So rev-vdW-DF2 missed our pass mark (0.2 eV and 25%, with differences under 50% off and 85% right in sign). Trends between faces are barely tested. No measured case had a halogen, a precursor or a large ligand, or was on Mo or a compound.", "A random 75 early fragments were searched again, about three times as hard and from another seed. In rev-vdW-DF2 that found a state over 0.1 eV lower (3% of a mean formation energy) in 6 of them, by at most 0.8 eV. The larger ones among them had had about 50 to 65 starts on PET-MAD, where later ones have 112."], "first_starts_that_became_something_else_on_PET-MAD": {"cyclo[CCHCHCHCH]* + H*": 12, "CHCHCHCHC* + H*": 2}, "formation_energy_eV": {"reaction": "5 CH4(g) → (Cp)* + 7.5 H2(g)", "rev-vdW-DF2": 3.66, "r²SCAN+rVV10": 4.05, "optB88-vdW": 3.8, "RPBE": 5.62, "range": "1.96 eV, 46% of their mean size (0.39 eV without RPBE)", "signs": "agree"}, "in_rev-vdW-DF2": {"bonded": "C to 1 Ir (×5)", "bonds_to_the_slab_Å": {"C1–Ir(s)": [2.2], "C3–Ir(s)": [2.21], "C5–Ir(s)": [2.13], "C7–Ir(s)": [2.22], "C9–Ir(s)": [2.2]}, "own_bonds_Å": {"C1–C3": 1.44, "C3–C5": 1.5, "C5–C7": 1.49, "C1–C9": 1.49, "C7–C9": 1.44}, "bader_charge_e": -0.08, "bader_charges_e": {"C1": -0.08, "C3": -0.08, "C5": -0.08, "C7": -0.08, "C9": -0.08}, "work_function_eV": {"clean": 5.75, "with_it": 4.68}, "d_band_centre_of_the_bonded_atoms_when_clean_eV": -2.13, "largest_move_of_a_slab_atom_Å": 0.18, "wavenumbers_cm-1": "140 143 159 349 393 407 579 620 749 750 820 823 844 905 911 923 944 956 1029 1042 1222 1235 1282 1319 1351 3022 3081 3084 3092 3101", "structure_Å": "C1 0.00 0.00 2.22; H2 0.42 0.91 2.66; C3 -1.41 -0.30 2.19; H4 -2.18 0.36 2.59; C5 -1.60 -1.78 2.11; H6 -2.38 -2.23 2.74; C7 -0.22 -2.35 2.19; H8 -0.04 -3.35 2.58; C9 0.74 -1.29 2.23; H10 1.74 -1.38 2.67; Ir(s) -0.73 0.33 0.18; Ir(s) -2.11 -2.08 0.06; Ir(s) 0.67 -2.09 0.18"}, "run_times": ["a search for a fragment's poses with the learned potential PET-MAD (106 atoms): 569 s on 16 vCPUs (AMD EPYC).", "relaxations with a learned potential, and not DFT (106 atoms): 20 s on one shared H100.", "rev-vdW-DF2 relaxation of a slab, 3 runs (96 to 106 atoms): 58 to 189 s each on 16 vCPUs (AMD EPYC).", "rev-vdW-DF2 single point on a slab, with a search for lower electronic states, 3 runs (96 to 106 atoms): 30 to 633 s each on 16 vCPUs (AMD EPYC).", "r²SCAN+rVV10 single point on a slab, with a search for lower electronic states, 2 runs (96 to 106 atoms): 206 to 277 s each on 16 vCPUs (AMD EPYC).", "optB88-vdW single point on a slab, with a search for lower electronic states, 2 runs (96 to 106 atoms): 52 to 63 s each on 16 vCPUs (AMD EPYC).", "RPBE single point on a slab, with a search for lower electronic states, 2 runs (96 to 106 atoms): 39 to 83 s each on 16 vCPUs (AMD EPYC).", "rev-vdW-DF2 force constants of an adsorbate by finite differences in the DFT code, 2 runs (106 atoms): 734 to 1,033 s each on 16 vCPUs (AMD EPYC)."]}